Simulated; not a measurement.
{"formula": "CuPt3O8", "space_group": "R-3m", "property": "one free layer's structure and bands, and the energy to peel it off the crystal", "method": {"name": "r²SCAN+rVV10", "program": "dft", "known_error": "Layers with moments or a Hubbard U are all but untested against measurement, and in our tests of r²SCAN+rVV10 on others its exfoliation energies lay within the wide scatter of measurements for three crystals and 35% under the one measurement for a fourth, and of gapless layers only graphene has been compared, whose work function it put 0.3 eV too low."}, "notes": ["The layer's values leave out spin–orbit coupling.", "The free layer keeps the order of spins that it has within the crystal, though the crystal as a whole is antiferromagnetic, and no other was tried.", "Without a Hubbard U, r²SCAN can turn an insulating oxide or halide with moments into a metal, so the real layer may have a gap.", "The shortest contact between the crystal's layers is O–O.", "The layer was relaxed with about 14 Å of vacuum between its images, keeping its symmetry, and wasn't tested for distortions or unstable vibrations. Its cell is converged to about 0.3% by its stress, with any steps made between relaxations in fixed cells.", "The space group and the ground state are the bulk crystal's, as are the sizes of the errors in the later notes, though their warnings about the method hold for the layer too.", "The remaining notes are on the crystal's structure and ground state.", "r²SCAN binds monovalent Cu in oxides too weakly against divalent Cu and the metal, by about 0.1 eV for each Cu atom in our test against measurement. So it makes Cu₂O unstable against CuO and Cu, though the real one is stable.", "The ground state's two gaps alone don't show whether spin–orbit coupling has inverted the bands.", "Without a U, r²SCAN+rVV10 can turn an insulating oxide or halide with moments into a metal.", "r²SCAN+rVV10 can give a metal moments that are too large, or that the real one lacks, and can choose the wrong order."], "caution": "Some of these results are doubtful; see the notes after them.", "structure": {"free_layer": {"layer_group_in_its_standard_setting": "p-3m1", "cell": {"a": 6.129, "b": 6.129, "gamma": 120.0}, "columns": ["element", "x", "y", "height_Å", "moment_within_its_sphere_μB"], "atoms": [["Cu", 0.0, 0.0, 0.0, 0.92], ["Pt", 0.0, 0.5, 0.0, 0.15], ["Pt", 0.5, 0.0, 0.0, 0.15], ["Pt", 0.5, 0.5, 0.0, 0.15], ["O", 0.6667, 0.3333, -0.976, 0.0], ["O", 0.1689, 0.3378, -0.939, 0.24], ["O", 0.1689, 0.8311, -0.939, 0.24], ["O", 0.6622, 0.8311, -0.939, 0.24], ["O", 0.3378, 0.1689, 0.939, 0.24], ["O", 0.8311, 0.1689, 0.939, 0.24], ["O", 0.8311, 0.6622, 0.939, 0.24], ["O", 0.3333, 0.6667, 0.976, 0.0]], "relaxed_in": "r²SCAN+rVV10"}, "bulk_crystal": {"cell": {"a": 6.148, "c": 12.673}, "sites": [["Cu", "3a", 0, 0, 0], ["Pt", "9e", 0.5, 0, 0], ["O", "6c", 0, 0, 0.257], ["O", "18h", 0.1643, 0.8357, 0.5932]], "relaxed_in": "r²SCAN+rVV10", "starting_structure": "a calculated one from the Alexandria database"}}, "values": {"exfoliation_energy_meV_per_Å2": 26.3, "exfoliation_energy_meV_per_atom": 72, "exfoliation_energy_from_a_better_stacking_meV_per_Å2": 27.8, "layer_band_gap_eV": 0.0, "layer_gap_of_one_spin_eV": 2.38, "layer_work_function_eV": 7.5, "layer_magnetic_order": "ferromagnetic", "layer_net_moment_μB_per_formula_unit": 3.0, "layer_thickness_between_outermost_nuclei_Å": 1.95, "layer_strain_when_freed_percent": -0.3, "layer_spacing_in_the_crystal_Å": 4.22, "shortest_contact_between_layers_Å": 2.94}, "ground_state": {"method": "r²SCAN+rVV10", "program": "dft", "energy_above_hull_meV_per_atom": 113, "magnetic_order": "antiferromagnetic"}, "notes_on_the_results": {"notes": ["By an estimate from runs of rigid layers, the crystal would gain 1.4 meV/Å² by sliding its layers to another stacking.", "The layer's bands touch or nearly do, so in this method any gap is under 0.05 eV.", "Those are one spin's bands, and the other spin has a gap."]}, "run_times": {"this_property": ["r²SCAN+rVV10 single point, 10 runs (spin-polarised): from 9 s (12 atoms, 81 k-points, cell with vacuum) to 5.0 min (24 atoms, 648 k-points) on 16 vCPUs (AMD EPYC), summing to 25 min.", "r²SCAN+rVV10 relaxation in a fixed cell, 3 runs (12 atoms, 81 k-points, spin-polarised, cell with vacuum, 4 steps): 14 to 15 s each on 16 vCPUs (AMD EPYC), summing to 43 s.", "r²SCAN+rVV10 single point with band energies, 3 runs (12 atoms, 81 k-points, spin-polarised, cell with vacuum): from 13 s (bands at 8 k-points) to 28 s (bands at 80 k-points) on 16 vCPUs (AMD EPYC), summing to 66 s.", "Together these used 7.1 vCPU-hours."]}}